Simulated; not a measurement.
{"formula": "BaSiO3", "space_group": "P-1", "property": "orbital make-up of the electronic states", "method": {"name": "r²SCAN, with Löwdin's projections of the states", "program": "our DFT code", "known_error": "In our tests on 61 crystals, our DFT code and VASP agreed within 0.05 eV on a centre and 1 point on a share nine times in ten, but another choice of orbitals often changes a share by 10 to 60% of itself, and typically moves a centre by 0.1 eV, or by 0.3 for an early metal's d and 0.7 for a metal's p."}, "notes": ["Our DFT code projects the states on free atoms' orbitals, made orthogonal by Löwdin's method, and our own script averages over energy, so counts and shares are approximate.", "A shell's centre is the mean energy of the middle 80% of its filled states, over all its element's atoms, and its marks are the means around their 10% and 90% points. Its count includes its share of the bonds, so a formally empty shell has one too.", "What a shell has below the lowest energy that is counted, as in the 2s bands of N, O and F, is left out, so its count can be short.", "Energies are from the valence-band top, and states are counted down to −12 eV, or −17 for Ba 5p. A shell may have gaps between its marks, so its centre is a mean and needn't be a level. Weight in a distant band can pull a mark far out, and the centre too.", "The shares of the highest filled and the lowest empty state are means over any states that are degenerate with them. Those within 0.3 eV can differ, since a flatter band nearby can outweigh that state.", "The empty d shell of Ba is projected on for the shares, and not for the counts.", "The d shell of Ba is wide enough to take in part of the neighbours' states, so its weight in the filled states can be too high.", "These states are calculated without spin–orbit coupling, which would split Ba 5p.", "The remaining notes are on the crystal's structure and ground state.", "The gap in r²SCAN is typically 20 to 30% too narrow, by our tests."], "caution": "Some of these results are doubtful; see the notes after them.", "values": {"filled_shells": {"Ba 5p": {"electrons_per_atom": 5.9, "centre_eV": -10.12, "lower_mark_eV": -10.8, "upper_mark_eV": -8.8}, "Si 3p": {"electrons_per_atom": 0.9, "centre_eV": -3.93, "lower_mark_eV": -6.7, "upper_mark_eV": -1.5}, "O 2p": {"electrons_per_atom": 5.3, "centre_eV": -2.13, "lower_mark_eV": -5.6, "upper_mark_eV": -0.4}}, "shares_within_0.3_eV_of_the_valence_band_top_percent": {"O 2p": 94, "Ba 5d": 2, "the rest": 4}, "shares_within_0.3_eV_of_the_conduction_band_bottom_percent": {"Ba 5d": 14, "O 2p": 3, "Si 3p": 1, "the rest": 81}, "shares_of_the_highest_filled_state_percent": {"O 2p": 95, "Ba 5d": 1, "the rest": 3}, "shares_of_the_lowest_empty_state_percent": {"Ba 5d": 11, "O 2p": 1, "Si 3p": 1, "the rest": 87}}, "structure": {"cell": {"a": 7.253, "b": 7.297, "c": 10.148, "alpha": 83.79, "beta": 69.52, "gamma": 75.51}, "sites": [["Ba", "2i", 0.1025, 0.4141, 0.1566], ["Ba", "2i", 0.249, 0.2607, 0.5067], ["Ba", "2i", 0.2701, 0.9133, 0.8454], ["Si", "2i", 0.1717, 0.8742, 0.2087], ["Si", "2i", 0.2662, 0.7685, 0.4748], ["Si", "2i", 0.4858, 0.4521, 0.7877], ["O", "2i", 0.0119, 0.2256, 0.7693], ["O", "2i", 0.107, 0.6405, 0.5521], ["O", "2i", 0.147, 0.057, 0.107], ["O", "2i", 0.185, 0.9243, 0.3603], ["O", "2i", 0.2523, 0.5188, 0.8811], ["O", "2i", 0.3312, 0.8799, 0.5727], ["O", "2i", 0.3916, 0.7233, 0.1322], ["O", "2i", 0.4081, 0.3708, 0.2422], ["O", "2i", 0.4819, 0.6391, 0.3644]], "relaxed_in": "r²SCAN", "starting_structure": "a calculated one from the Alexandria database"}, "ground_state": {"method": "r²SCAN", "program": "our DFT code", "energy_above_hull_meV_per_atom": 28, "magnetic_order": "none"}, "notes_on_the_results": {"notes": ["The highest energy at which Ba 5p holds most of the states is −9.66 eV, and the next band begins 2.45 eV above that.", "The rest of the states lies in shells that aren't named, such as most elements' outer s, or in no orbital, as between the atoms. At the conduction-band bottom it is so large that the named shells are a poor description. Most metals' empty p shells aren't projected on, so their neighbours' counts and shares take in part of that weight.", "The remaining notes are on the crystal's structure and ground state.", "The crystal lies 28 meV per atom above another structure of this formula, one from the Materials Project in space group C2/c.", "Another structure of this formula, one from the Materials Project in space group P2_12_12_1, lies 13 meV per atom below the crystal."]}, "run_times": {"this_property": ["Our DFT code, r²SCAN single point with density of states, 2 runs (30 atoms, 48 k-points, 432-point k-mesh for the density of states): 1.8 to 1.9 min each on 16 vCPUs (AMD EPYC).", "Of these, the runs added for the analysis of the shells (methods run: r²SCAN) used 28 vCPU-minutes.", "Of these, the runs added for the analysis of the band edges (methods run: r²SCAN) used 31 vCPU-minutes.", "A calculation may also rest on runs that weren't added for it."]}}